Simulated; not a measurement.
{"formula": "Ni2Ir", "space_group": "C2/m", "property": "plasma frequency and Fermi velocity", "method": {"name": "r²SCAN", "program": "The DFT code and BoltzTraP2 26.3.1", "known_error": "In our tests on 28 metals, its plasma frequencies missed the measured ones by 13% in the median and were mostly too high, most of all in the magnets Fe and FeSn, at 1.7 and 2.6 times the measured."}, "notes": ["BoltzTraP2 interpolated the bands from 845 irreducible k-points. The sums over the Fermi surface are at 300 K, without spin–orbit coupling. The plasma frequency is Drude's, unscreened. All electrons are taken to have one mean free path λ, which isn't calculated. Correlations that make electrons heavier are left out.", "These are the figures of the magnetic order that is given, and can change much with that order.", "The remaining notes are on the crystal's structure and ground state.", "The magnetic orders were compared without spin–orbit coupling, which is strong on Ir, and can change which is lowest.", "r²SCAN can give a metal moments that are too large, or that the real one lacks, and can choose the wrong order."], "structure": {"cell": {"a": 9.381, "b": 2.622, "c": 6.075, "beta": 105.61}, "sites": [["Ni", "4i", 0.1427, 0, 0.0305], ["Ni", "4i", 0.1964, 0, 0.6393], ["Ir", "4i", 0.4748, 0, 0.7021]], "relaxed_in": "r²SCAN", "starting_structure": "a calculated one from the Alexandria database"}, "values": {"plasma_frequency_eV": 4.48, "rms_fermi_velocity_1e5_m_per_s": 2.94, "resistivity_times_mean_free_path_1e-16_ohm_m2": 8.64, "lowest_plasma_frequency_eV": 3.43, "highest_plasma_frequency_eV": 5.75, "resistivity_times_mean_free_path_along_best_axis_1e-16_ohm_m2": 5.55, "resistivity_times_mean_free_path_along_worst_axis_1e-16_ohm_m2": 14.9, "spin_polarisation_of_current_percent": 24}, "ground_state": {"method": "r²SCAN", "program": "dft", "energy_above_hull_meV_per_atom": 63, "magnetic_order": "ferromagnetic"}, "notes_on_the_results": {"notes": ["The plasma frequency is 5.75 eV along b, 3.93 at 6° from the normal to the ab plane and 3.43 at 6° from a, with a root mean square of 4.48.", "The resistivity times λ is 5.55 × 10⁻¹⁶ Ω m² along b, 10.0 at 2° from c and 14.9 at 2° from the normal to the bc plane, with a harmonic mean of 8.64.", "The mean plasma frequency is 3.54 eV for the majority spin and 2.76 eV for the minority spin, which add in squares. In these sums the two spins have 0.39 and 0.68 states per eV and atom, with root-mean-square velocities of 3.84 and 2.26 × 10⁵ m/s. With one relaxation time, the current's spin polarisation is 24%, in favour of the majority spin.", "The remaining notes are on the crystal's structure and ground state.", "Another structure of this formula, one from Alexandria in space group Cmcm, lies 16 meV per atom below the crystal."]}, "run_times": {"this_property": ["r²SCAN single point with band energies, 4 runs (6 atoms, 1,440 k-points, spin-polarised): from 23 s (bands at 320 k-points) to 25 s (bands at 422 k-points) on 16 vCPUs (AMD EPYC), summing to 97 s.", "BoltzTraP2, band interpolation and Boltzmann transport, 2 runs (6 atoms): 20 s (17 bands, 300 irreducible k-points) and 22 s (18 bands, 845 irreducible k-points) on 4 vCPUs (AMD EPYC).", "Together these used 29 vCPU-minutes."]}}